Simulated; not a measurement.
{"formula": "AlPuF6", "space_group": "Fm-3m", "property": "orbital make-up of the electronic states", "method": {"name": "r²SCAN+U (U = 1 eV on Pu), with Löwdin's projections of the states", "program": "dft", "known_error": "We haven't tested it with a U on an f shell, and without a U another choice of orbitals often changes a share by 10 to 60% of itself, and typically moves a centre by 0.1 eV, or by 0.3 for an early metal's d and 0.7 for a metal's p."}, "notes": ["The DFT code projects the states on free atoms' orbitals, made orthogonal by Löwdin's method, and our own script averages over energy, so counts and shares are approximate.", "A shell's centre is the mean energy of the middle 80% of its filled states, over all its element's atoms, and its marks are the means around their 10% and 90% points. Its count includes its share of the bonds, so a formally empty shell has one too.", "What a shell has below the lowest energy that is counted, as in the 2s bands of N, O and F, is left out, so its count can be short.", "Energies are from the valence-band top, and states are counted down to −12 eV. A shell may have gaps between its marks, so its centre is a mean and needn't be a level. Weight in a distant band can pull a mark far out, and the centre too.", "The U lowers the filled states of the shell that it acts on and raises the empty ones, so these figures depend on its size.", "In reality the 5f states of Pu are much changed by spin–orbit coupling and by correlation, which are left out, so their figures are only a rough guide.", "The shares of the highest filled and the lowest empty state are means over any states that are degenerate with them. Those within 0.3 eV can differ, since a flatter band nearby can outweigh that state.", "The rest of the states lies in shells that aren't named, such as most elements' outer s, or in no orbital, as between the atoms. Most metals' empty p shells aren't projected on, so their neighbours' counts and shares take in part of that weight.", "The d shell of Pu is wide enough to take in part of the neighbours' states, so its weight in the filled states can be too high.", "The remaining notes are on the crystal's structure and ground state.", "With spin–orbit coupling a gap in r²SCAN+U is usually too narrow, so it needn't be nearer the real one than the gap without.", "r²SCAN+U can choose the wrong magnetic order, or give one to a crystal that really has none."], "caution": "The crystal's structure or ground state is in some doubt; see the notes after the results.", "values": {"filled_shells": {"Al 3p": {"electrons_per_atom": 0.5, "centre_eV": -6.87, "lower_mark_eV": -7.3, "upper_mark_eV": -5.5}, "Pu 6d": {"electrons_per_atom": 0.9, "centre_eV": -5.86, "lower_mark_eV": -7.4, "upper_mark_eV": -4.7}, "Pu 5f": {"electrons_per_atom": 5.2, "centre_eV": -0.42, "lower_mark_eV": -2.5, "upper_mark_eV": 0.0}, "F 2p": {"electrons_per_atom": 5.6, "centre_eV": -5.4, "lower_mark_eV": -7.2, "upper_mark_eV": -4.2}}, "shares_within_0.3_eV_of_the_valence_band_top_percent": {"Pu 5f": 96, "F 2p": 3, "the rest": 1}, "shares_within_0.3_eV_of_the_conduction_band_bottom_percent": {"Pu 5f": 94, "F 2p": 4, "the rest": 2}, "shares_of_the_highest_filled_state_percent": {"Pu 5f": 100}, "shares_of_the_lowest_empty_state_percent": {"Pu 5f": 95, "F 2p": 3, "the rest": 2}, "other_spins_edge_below_the_valence_band_top_eV": 4.0, "other_spins_edge_above_the_conduction_band_bottom_eV": 1.56, "top_and_bottom_have_opposite_spins": false}, "structure": {"cell": {"a": 8.204}, "sites": [["Al", "4a", 0, 0, 0], ["Pu", "4b", 0.5, 0.5, 0.5], ["F", "24e", 0.2202, 0, 0]], "relaxed_in": "r²SCAN+U (U = 1 eV on Pu)", "starting_structure": "a calculated one from the Alexandria database"}, "ground_state": {"method": "r²SCAN+U", "program": "dft", "energy_above_hull_meV_per_atom": 94, "magnetic_order": "ferromagnetic", "kind_of_order_is_decided_in_this_method": false}, "notes_on_the_results": {"notes": ["The remaining notes are on the crystal's structure and ground state.", "The ground state's moments on plutonium are the spins alone, without the orbital moments that spin–orbit coupling brings. The real moments on plutonium, and their order, may be quite different, or they may vanish.", "The magnetic order is undecided, since the lowest states are too close to rank with confidence.", "An order of the f orbitals strains the crystal by up to 0.5% and shifts atoms by up to 0.01 Å, which is averaged out in the structure that is given.", "The electrons with a U may settle in several states, and this is the lowest that a search found in this cell."]}, "run_times": {"this_property": ["r²SCAN+U single point with density of states (8 atoms, 6×6×6 k-mesh, 14×14×14 k-mesh for the density of states, spin-polarised): 33 s on 16 vCPUs (Intel Xeon)."]}}